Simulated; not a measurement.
{"series": "Ti(CH3)(Cp)* → Ti(Cp)* + CH3* (Cp is cyclopentadienyl, C5H5), on the clean faces of conductors", "what_changes": "the face", "about": "These values are gathered from the members' own records, and the series may have further members that aren't given here. A pair of members is compared in the methods that have both. The methods disagree on it if two put it in opposite orders, each by more than any stated margin, and it's otherwise too close to tell if one is within that margin. Signs are counted likewise. A percentage is null where the mean size is within the margin. Agreement between methods doesn't show that they're right.", "quantities": [{"quantity": "the reaction's energy, in eV", "methods_and_checks": ["Plane-wave PAW DFT. rev-vdW-DF2 made the structures and vibrations, from starts that learned potentials proposed, and r²SCAN+rVV10, optB88-vdW and RPBE are single points on those structures. optB88-vdW is close kin to rev-vdW-DF2, so their agreement shows little, and RPBE has no dispersion, so it binds large fragments too weakly. A star marks what is adsorbed. Each fragment is alone in its cell on a clean face, where a film that grows is crowded and rough. Energies are electronic, with no zero-point energy unless they say so. Against 9 binding energies of H, O and small molecules on Ru, Rh and Ir, derived from measurements, the mean absolute error was 0.33 eV (29% of the mean size) in rev-vdW-DF2, 0.49 (43%) in r²SCAN+rVV10, 0.33 (29%) in optB88-vdW and 0.29 (25%) in RPBE. In rev-vdW-DF2, all of them were too strong. RPBE's error is mostly that of NH₃ and two alkanes, which it binds too weakly or not at all. In rev-vdW-DF2, 7 differences between them of over 0.2 eV (0.61 on average) were 25% off, and 100% had the right sign. So rev-vdW-DF2 missed our pass mark (0.2 eV and 25%, with differences under 50% off and 85% right in sign). Trends between faces are barely tested. No measured case had a halogen, a precursor or a large ligand, or was on Mo or a compound. In all 26 whole reactions that were checked against tabulated enthalpies (of metal halides, carbonyls and RuO₄), all four methods put the way from the gaseous precursor to the film too far uphill, by a mean 1.6 to 1.9 eV a molecule (47% to 57% of the mean size). Their spread doesn't show this error, and how it's shared among the steps is unknown."], "members": [{"member": "Al₃Ti(110)", "rev-vdW-DF2": -0.12, "r²SCAN+rVV10": -0.28, "optB88-vdW": -0.17, "RPBE": -0.47}, {"member": "C49-TiSi₂(021)", "rev-vdW-DF2": -1.25, "r²SCAN+rVV10": -1.3, "optB88-vdW": -1.23, "RPBE": -1.33}, {"member": "C54-TiSi₂(111)", "rev-vdW-DF2": -1.15, "r²SCAN+rVV10": -1.21, "optB88-vdW": -1.14, "RPBE": -1.34}, {"member": "C54-TiSi₂(131)", "rev-vdW-DF2": 0.67, "r²SCAN+rVV10": 0.58, "optB88-vdW": 0.65, "RPBE": 0.54}, {"member": "TiN(100)", "rev-vdW-DF2": 1.2, "r²SCAN+rVV10": 1.05, "optB88-vdW": 1.13, "RPBE": 0.63}, {"member": "TiSi(210)", "rev-vdW-DF2": 0.66, "r²SCAN+rVV10": 0.57, "optB88-vdW": 0.7, "RPBE": 0.64}, {"member": "Ti₅Si₃(0001)", "note": "Ti(CH3)(Cp)* has no spin in r²SCAN+rVV10, which would make the slab a stronger magnet. Its energy includes rev-vdW-DF2's change with spin less the clean slab's, of -0.03 eV. Ti(CH3)(Cp)* had the program's warning on its electronic state: unconfirmed state. Ti(Cp)* has no spin in r²SCAN+rVV10, which would make the slab a stronger magnet. Its energy includes rev-vdW-DF2's change with spin less the clean slab's, of -0.05 eV. CH3* has no spin in r²SCAN+rVV10, which would make the slab a stronger magnet. Its energy includes rev-vdW-DF2's change with spin less the clean slab's, of -0.03 eV. CH3* had the program's warning on its electronic state: unconfirmed state.", "rev-vdW-DF2": -0.81, "r²SCAN+rVV10": -0.83, "optB88-vdW": -0.84, "RPBE": -1.29}], "agreement": {"margin": 0.05, "all methods but RPBE": {"on_each_member's_sign": {"agree": 7, "disagree": 0}, "on_each_pair's_order": {"agree": 20, "disagree": 0, "too_close_to_tell": 1}}, "all methods": {"on_each_member's_sign": {"agree": 7, "disagree": 0}, "on_each_pair's_order": {"agree": 16, "disagree": 0, "too_close_to_tell": 5}}, "r²SCAN+rVV10 against rev-vdW-DF2": {"on_each_member's_sign": {"agree": 7, "disagree": 0}, "on_each_pair's_order": {"agree": 20, "disagree": 0, "too_close_to_tell": 1}, "mean_difference": -0.0886, "mean_absolute_difference_as_percent_of_the_mean_size": 10.6, "mean_absolute_difference_in_changes_between_members_as_percent_of_their_mean_size": 5.2}, "optB88-vdW against rev-vdW-DF2": {"on_each_member's_sign": {"agree": 7, "disagree": 0}, "on_each_pair's_order": {"agree": 20, "disagree": 0, "too_close_to_tell": 1}, "mean_difference": -0.0143, "mean_absolute_difference_as_percent_of_the_mean_size": 4.1, "mean_absolute_difference_in_changes_between_members_as_percent_of_their_mean_size": 4.1}, "RPBE against rev-vdW-DF2": {"on_each_member's_sign": {"agree": 7, "disagree": 0}, "on_each_pair's_order": {"agree": 16, "disagree": 0, "too_close_to_tell": 5}, "mean_difference": -0.26, "mean_absolute_difference_as_percent_of_the_mean_size": 31.1, "mean_absolute_difference_in_changes_between_members_as_percent_of_their_mean_size": 21.4}}}, {"quantity": "the barrier, as the rise from the reactants to the highest of them, the top and the products, in eV", "methods_and_checks": ["Plane-wave PAW DFT. rev-vdW-DF2 made the structures and vibrations, from starts that learned potentials proposed, and r²SCAN+rVV10, optB88-vdW and RPBE are single points on those structures. optB88-vdW is close kin to rev-vdW-DF2, so their agreement shows little, and RPBE has no dispersion, so it binds large fragments too weakly. A star marks what is adsorbed. Each fragment is alone in its cell on a clean face, where a film that grows is crowded and rough. Energies are electronic, with no zero-point energy unless they say so. Against 15 barriers of small molecules on Ru, Rh, Ir and NiAl, derived from measurements (three are those of functionals that match molecular beams, one of them RPBE), the mean absolute error was 0.41 eV (46% of the mean size) in rev-vdW-DF2, 0.50 (55%) in r²SCAN+rVV10, 0.35 (39%) in optB88-vdW and 0.16 (18%) in RPBE. On average rev-vdW-DF2 put the 7 from the gas 0.56 eV (77%) too low, the 5 splittings on the surface 0.29 eV (31%) too low and the 3 recombinations 0.28 eV (22%) too high. In rev-vdW-DF2, 29 differences between them of over 0.2 eV (0.87 on average) were 58% off, and 86% had the right sign. So rev-vdW-DF2 missed our pass mark (0.2 eV and 25%, with differences under 50% off and 85% right in sign). RPBE met it. Trends between faces are barely tested. No measured case had a halogen, a precursor or a large ligand, or was on Mo or a silicide. In all 26 whole reactions that were checked against tabulated enthalpies (of metal halides, carbonyls and RuO₄), all four methods put the way from the gaseous precursor to the film too far uphill, by a mean 1.6 to 1.9 eV a molecule (47% to 57% of the mean size). Their spread doesn't show this error, and how it's shared among the steps is unknown."], "members": [{"member": "Al₃Ti(110)", "rev-vdW-DF2": 0.3, "r²SCAN+rVV10": 0.32, "optB88-vdW": 0.27, "RPBE": 0.13}, {"member": "C49-TiSi₂(021)", "rev-vdW-DF2": 0.31, "r²SCAN+rVV10": 0.33, "optB88-vdW": 0.32, "RPBE": 0.25}, {"member": "C54-TiSi₂(111)", "rev-vdW-DF2": 0.12, "r²SCAN+rVV10": 0.14, "optB88-vdW": 0.13, "RPBE": 0.12}, {"member": "C54-TiSi₂(131)", "rev-vdW-DF2": 1.04, "r²SCAN+rVV10": 1.16, "optB88-vdW": 1.04, "RPBE": 1.05}, {"member": "TiN(100)", "note": "On a rigid slab the saddle has no imaginary mode, so its lowest one is left out of the rates.", "rev-vdW-DF2": 1.25, "r²SCAN+rVV10": 1.25, "optB88-vdW": 1.19, "RPBE": 1.02}, {"member": "TiSi(210)", "r²SCAN+rVV10": 1.16, "optB88-vdW": 1.18, "RPBE": 1.07}, {"member": "Ti₅Si₃(0001)", "note": "Ti(CH3)(Cp)* has no spin in r²SCAN+rVV10, which would make the slab a stronger magnet. Its energy includes rev-vdW-DF2's change with spin less the clean slab's, of -0.03 eV. Ti(CH3)(Cp)* had the program's warning on its electronic state: unconfirmed state. Ti(Cp)* has no spin in r²SCAN+rVV10, which would make the slab a stronger magnet. Its energy includes rev-vdW-DF2's change with spin less the clean slab's, of -0.05 eV. CH3* has no spin in r²SCAN+rVV10, which would make the slab a stronger magnet. Its energy includes rev-vdW-DF2's change with spin less the clean slab's, of -0.03 eV. CH3* had the program's warning on its electronic state: unconfirmed state. The top has no spin in r²SCAN+rVV10, which would make the slab a stronger magnet. Its energy includes rev-vdW-DF2's change with spin less the clean slab's, of -0.02 eV. The top had the program's warning on its electronic state: changed order, unconfirmed state.", "rev-vdW-DF2": 0.61, "r²SCAN+rVV10": 0.68, "optB88-vdW": 0.6, "RPBE": 0.27}]}]}